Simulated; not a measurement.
{"material": "amorphous SiO₂/largely crystalline HfO₂ with an oxide layer of 50% Ce and 50% Y", "family": "dipole layers between amorphous silica and largely crystalline hafnia", "design": {"dopant": "Y", "codopant": "Ce", "share": 50}, "added_cations_1e14_per_cm2": {"Ce": 3.63, "Y": 3.63}, "method": "Learned potentials made this structure. NEP89 quenched the two films, and PET-MAD relaxed them, and then, with every mass set to 25 u, melted the middle of the stack at 5000 K, held it at 3200 K for 4.5 ps, cooled it to 1400 K in 9 ps and then to 100 K, and relaxed it. r²SCAN at 500 eV (PAW, Γ point, dipole correction) then relaxed it for up to 12 steps, towards 0.12 eV/Å. Atoms tagged 0 stayed where the potentials put them, and those tagged 2 moved as one body. The undoped stacks' and crystalline oxides' values were calculated beforehand in the DFT code, with the same PAW files. A threshold shift is the vacuum step of a blank, which is the same stack with a layer of HfO₂, less this stack's.", "check_against_measurements": "This method missed its check: for six elements, differences between mean shifts were 0.32 V off, where 0.25 was allowed and predicting no change gives 0.44. That supports a large change's direction, and not its size. The other quantities are unchecked. No measured shift was compared for Ce. Measured with Y alone, in other stacks: −0.14 V for 0.1 nm of its oxide, and −0.22 V for 0.7 nm (Zheng et al., IEEE Transactions on Electron Devices, 2022).", "limits": "There is no silicon channel, gate metal or fixed charge, and the layer was put at the interface by hand. The potentials have no explicit long-range electrostatics. PET-MAD's energies favour large dipoles more than r²SCAN's do, so it probably exaggerates differences between layers. The slab's free faces can set its gap. The melt's height is fixed by an assumed volume for each oxide, which the added thickness mostly repeats.", "note": "This is one small glass. Its step scatters from glass to glass by 0.6 to 1.2 V, depending on the layer, so only the mean of many is a prediction. A state's shares are as the DFT code divides it among the atoms, and another division would give other shares.", "zero_of_the_shifts": "The blank only adds HfO₂ to HfO₂, which should shift nothing, yet its vacuum step lies 0.26 ± 0.05 V from that of the stack with no layer, for an unknown cause. So the zero of these shifts is unsure by about that much, and those from the blank were mostly more negative than the measured ones.", "threshold_shift_of_all_cells_V": {"mean": -0.413, "standard_error": 0.062, "cells": 125, "mean_from_the_stack_with_no_layer": -0.145}, "r2SCAN": {"vacuum_step_hafnia_less_silica_eV": -0.608, "slab_gap_eV": 1.277, "highest_filled_state_shares": {"Si": 0.0, "O": 0.95, "Hf": 0.05, "Y": 0.0, "Ce": 0.0}, "lowest_empty_state_shares": {"Si": 0.0, "O": 0.04, "Hf": 0.0, "Y": 0.0, "Ce": 0.96}, "threshold_shift_V": -1.475, "largest_force_left_eV_per_angstrom": 0.096, "dopants": {"Ce": {"effective_coordination_number": 4.41, "oxygen_bond_angstrom": 2.189, "share_of_its_oxygens_on_Si": 0.4, "share_of_its_oxygens_on_Hf": 0.5}, "Y": {"effective_coordination_number": 5.91, "oxygen_bond_angstrom": 2.288, "share_of_its_oxygens_on_Si": 0.35, "share_of_its_oxygens_on_Hf": 0.7}}, "Si_O_Si_bridges": 42, "oxygens_on_one_Si": 12, "O_O_bonds": 0}, "structure_from_the_learned_potentials": {"cell_angstrom": [10.5, 10.5, 29.0], "elements": "Si Si Si O O Si O Si O O O O O Si O Si O Si O O O Si O O Si O O O O O Si Si Si O Si Si O Si O O O O Si O Si O O O O O Si Si O O O Si Si O O O Si O O Si O O O O O O O O Hf O O O Hf O O O O O O O O O O O Hf Hf O O O O Hf O Hf Hf Hf Hf Hf O O O O Hf O Hf O Hf Hf O O O O Hf O O Hf O Hf Hf Hf O O Hf Hf O Hf Hf O O O O Hf O O O O O O O O O O Y O Y O O O O O Y Ce Ce O O Ce O O O Ce Y O O", "tags": "1000001001111010101000100000111111001100000110100011111111101111011010001222122122122221111112211121212112121222112111222112211122122121112212211111111111111111111111", "positions_angstrom": [[4.162, 6.217, 11.692], [4.351, 6.326, 8.614], [2.448, 8.462, 7.766], [2.838, 4.144, 5.925], [7.627, 9.33, 5.068], [5.653, 1.527, 7.515], [5.103, 0.832, 8.845], [7.677, 0.293, 5.762], [6.146, 0.677, 6.196], [2.712, 5.583, 12.065], [8.005, 4.42, 11.471], [3.927, 6.505, 10.133], [1.612, 6.886, 16.204], [7.079, 5.138, 5.868], [7.303, 9.887, 16.24], [1.261, 4.443, 6.175], [2.885, 0.716, 10.343], [0.442, 7.311, 6.116], [4.694, 9.394, 10.507], [1.574, 8.473, 6.382], [0.241, 3.421, 5.374], [9.214, 2.897, 5.69], [9.56, 5.027, 9.537], [8.537, 1.519, 5.031], [8.112, 7.9, 5.698], [5.745, 7.101, 8.456], [7.882, 7.853, 7.319], [10.353, 6.924, 7.567], [1.84, 2.998, 11.104], [9.239, 9.178, 10.688], [0.287, 5.66, 8.628], [9.388, 0.338, 10.832], [9.389, 5.205, 11.156], [1.208, 6.164, 9.835], [7.291, 6.694, 8.308], [4.309, 4.074, 6.604], [7.276, 4.926, 13.851], [8.228, 7.916, 11.003], [3.362, 9.729, 8.113], [4.557, 2.524, 6.916], [8.149, 4.062, 5.306], [8.451, 0.153, 7.18], [8.473, 1.536, 8.048], [9.276, 6.817, 11.682], [3.965, 10.404, 9.463], [7.405, 5.312, 7.46], [1.502, 8.603, 9.107], [3.285, 7.091, 7.68], [7.002, 2.208, 8.118], [9.685, 7.836, 5.263], [5.318, 8.952, 11.939], [1.744, 4.24, 12.186], [7.881, 6.995, 9.742], [2.478, 5.626, 18.717], [8.393, 0.765, 12.026], [8.166, 8.884, 15.275], [6.681, 4.397, 12.439], [9.011, 1.152, 9.514], [2.245, 3.655, 13.58], [4.376, 4.826, 8.038], [8.605, 0.819, 13.641], [5.918, 2.986, 12.537], [0.452, 0.589, 11.158], [1.88, 1.384, 11.426], [0.984, 4.418, 7.795], [2.25, 1.145, 12.979], [4.364, 7.67, 12.406], [9.368, 2.627, 7.288], [8.922, 9.782, 14.104], [7.318, 6.586, 5.133], [1.026, 5.926, 5.538], [5.529, 4.662, 5.678], [0.869, 9.762, 19.68], [3.743, 6.225, 22.146], [6.23, 0.979, 23.905], [3.743, 9.725, 22.148], [6.311, 2.473, 19.823], [6.273, 6.226, 21.948], [1.026, 6.221, 21.97], [0.391, 3.432, 17.999], [6.23, 4.477, 23.903], [3.431, 0.971, 23.966], [4.997, 0.965, 20.379], [8.67, 7.973, 23.969], [0.985, 4.472, 23.926], [6.23, 7.982, 23.898], [9.0, 2.718, 22.154], [0.072, 4.464, 20.318], [5.628, 9.728, 19.528], [4.042, 4.22, 18.42], [7.025, 8.279, 19.045], [2.901, 3.038, 19.479], [2.042, 8.121, 19.291], [6.272, 9.732, 21.944], [2.282, 6.222, 23.549], [3.263, 4.535, 16.605], [1.016, 6.351, 19.864], [8.992, 4.26, 18.305], [10.118, 0.97, 22.449], [6.76, 1.447, 16.772], [7.523, 9.723, 23.533], [4.911, 7.925, 20.331], [1.027, 9.723, 21.968], [8.11, 3.138, 19.62], [5.305, 4.449, 20.21], [2.282, 2.721, 23.549], [10.088, 9.527, 18.223], [10.115, 4.47, 22.451], [8.027, 5.878, 19.237], [7.523, 6.223, 23.536], [2.282, 9.722, 23.55], [9.0, 9.721, 22.152], [10.187, 7.909, 20.3], [4.388, 9.583, 18.016], [6.275, 2.721, 21.946], [1.028, 2.637, 19.742], [1.942, 0.628, 18.61], [6.854, 0.718, 18.662], [7.523, 2.72, 23.535], [3.43, 7.972, 23.965], [4.861, 4.475, 22.43], [1.278, 2.131, 14.622], [6.212, 6.396, 19.805], [1.027, 2.717, 21.967], [3.746, 2.724, 22.15], [1.351, 5.008, 16.763], [2.94, 0.441, 16.853], [10.402, 6.014, 18.139], [4.86, 7.976, 22.427], [4.863, 0.975, 22.429], [9.844, 1.844, 13.888], [0.986, 7.974, 23.926], [8.669, 4.47, 23.967], [5.855, 3.29, 15.447], [10.116, 7.973, 22.451], [5.52, 5.412, 11.907], [10.463, 1.006, 20.356], [8.08, 5.191, 16.595], [0.987, 0.974, 23.926], [8.673, 0.969, 23.968], [5.517, 2.841, 17.993], [9.0, 6.222, 22.157], [3.429, 4.474, 23.964], [1.133, 0.402, 15.741], [4.658, 7.051, 15.686], [5.223, 9.114, 15.184], [7.425, 1.495, 14.511], [8.654, 3.545, 15.012], [8.354, 2.638, 16.943], [4.981, 0.698, 15.91], [0.33, 3.878, 15.394], [5.24, 10.008, 13.142], [6.869, 8.417, 11.697], [0.948, 8.739, 15.149], [1.187, 7.938, 11.076], [8.956, 7.83, 18.241], [3.02, 9.17, 15.904], [2.989, 2.112, 15.684], [4.75, 2.132, 14.15], [5.206, 6.02, 18.083], [9.407, 8.119, 15.957], [0.156, 4.706, 12.072], [6.139, 5.683, 15.774], [3.379, 7.507, 17.567], [7.042, 7.828, 14.795], [1.167, 8.379, 12.984]]}, "structure_after_r2SCAN": {"cell_angstrom": [10.5, 10.5, 29.0], "elements": "Si Si Si O O Si O Si O O O O O Si O Si O Si O O O Si O O Si O O O O O Si Si Si O Si Si O Si O O O O Si O Si O O O O O Si Si O O O Si Si O O O Si O O Si O O O O O O O O Hf O O O Hf O O O O O O O O O O O Hf Hf O O O O Hf O Hf Hf Hf Hf Hf O O O O Hf O Hf O Hf Hf O O O O Hf O O Hf O Hf Hf Hf O O Hf Hf O Hf Hf O O O O Hf O O O O O O O O O O Y O Y O O O O O Y Ce Ce O O Ce O O O Ce Y O O", "tags": "1000001001111010101000100000111111001100000110100011111111101111011010001222122122122221111112211121212112121222112111222112211122122121112212211111111111111111111111", "positions_angstrom": [[4.208, 6.004, 11.696], [4.351, 6.326, 8.614], [2.448, 8.462, 7.766], [2.838, 4.144, 5.925], [7.627, 9.33, 5.068], [5.653, 1.527, 7.515], [5.148, 0.777, 8.842], [7.677, 0.293, 5.762], [6.146, 0.677, 6.196], [2.816, 5.285, 12.09], [8.039, 4.259, 11.4], [3.966, 6.375, 10.154], [1.701, 6.363, 16.238], [7.079, 5.138, 5.868], [7.376, 9.324, 16.132], [1.261, 4.443, 6.175], [2.922, 0.651, 10.31], [0.442, 7.311, 6.116], [4.681, 9.28, 10.496], [1.574, 8.473, 6.382], [0.241, 3.421, 5.374], [9.214, 2.897, 5.69], [9.603, 4.984, 9.536], [8.537, 1.519, 5.031], [8.112, 7.9, 5.698], [5.745, 7.101, 8.456], [7.882, 7.853, 7.319], [10.353, 6.924, 7.567], [1.781, 2.838, 11.108], [9.242, 9.047, 10.62], [0.305, 5.662, 8.64], [9.386, 0.206, 10.77], [9.408, 5.097, 11.157], [1.217, 6.182, 9.853], [7.291, 6.694, 8.308], [4.309, 4.074, 6.604], [7.371, 4.546, 13.819], [8.234, 7.798, 11.007], [3.362, 9.729, 8.113], [4.557, 2.524, 6.916], [8.149, 4.062, 5.306], [8.451, 0.153, 7.18], [8.473, 1.536, 8.048], [9.254, 6.702, 11.706], [4.008, 10.343, 9.457], [7.405, 5.312, 7.46], [1.51, 8.611, 9.108], [3.285, 7.091, 7.68], [7.002, 2.208, 8.118], [9.685, 7.836, 5.263], [5.31, 8.783, 11.911], [1.727, 4.049, 12.229], [7.904, 6.896, 9.735], [2.591, 4.998, 18.667], [8.387, 0.558, 11.982], [8.166, 8.344, 15.081], [6.73, 4.143, 12.39], [9.017, 1.102, 9.503], [2.104, 3.39, 13.618], [4.376, 4.826, 8.038], [8.602, 0.394, 13.591], [5.957, 2.73, 12.464], [0.464, 0.393, 11.092], [1.869, 1.232, 11.379], [0.984, 4.418, 7.795], [2.266, 0.884, 12.898], [4.413, 7.475, 12.407], [9.368, 2.627, 7.288], [8.846, 9.313, 13.914], [7.318, 6.586, 5.133], [1.026, 5.926, 5.538], [5.529, 4.662, 5.678], [0.98, 9.071, 19.576], [3.841, 5.532, 22.06], [6.329, 0.285, 23.819], [3.842, 9.031, 22.062], [6.396, 1.823, 19.762], [6.371, 5.532, 21.863], [1.124, 5.528, 21.884], [0.508, 2.76, 17.944], [6.328, 3.783, 23.817], [3.529, 0.278, 23.88], [5.118, 0.282, 20.289], [8.768, 7.279, 23.883], [1.083, 3.778, 23.84], [6.328, 7.288, 23.813], [9.098, 2.025, 22.068], [0.165, 3.784, 20.234], [5.795, 9.059, 19.466], [4.148, 3.588, 18.325], [7.195, 7.608, 18.945], [3.009, 2.381, 19.346], [2.201, 7.456, 19.376], [6.37, 9.039, 21.859], [2.38, 5.529, 23.463], [3.37, 3.97, 16.531], [1.11, 5.693, 19.814], [9.11, 3.588, 18.254], [10.216, 0.276, 22.363], [6.873, 0.81, 16.766], [7.621, 9.03, 23.447], [5.049, 7.252, 20.227], [1.125, 9.03, 21.882], [8.193, 2.488, 19.553], [5.413, 3.787, 20.115], [2.38, 2.027, 23.463], [10.464, 8.665, 17.913], [10.213, 3.776, 22.365], [8.163, 5.22, 19.178], [7.621, 5.529, 23.45], [2.38, 9.029, 23.464], [9.098, 9.027, 22.066], [10.259, 7.253, 20.177], [4.578, 8.953, 17.938], [6.373, 2.028, 21.86], [1.144, 1.942, 19.663], [2.076, -0.024, 18.574], [7.022, 0.075, 18.616], [7.621, 2.026, 23.449], [3.528, 7.279, 23.879], [4.96, 3.781, 22.344], [1.321, 1.7, 14.594], [6.35, 5.728, 19.736], [1.125, 2.023, 21.881], [3.844, 2.03, 22.064], [1.468, 4.462, 16.727], [3.03, -0.04, 16.79], [10.515, 5.346, 18.076], [4.958, 7.283, 22.341], [4.961, 0.281, 22.343], [9.876, 1.346, 13.917], [1.084, 7.28, 23.84], [8.767, 3.776, 23.881], [5.902, 2.939, 15.344], [10.214, 7.279, 22.365], [5.584, 5.219, 11.919], [10.548, 0.294, 20.245], [8.159, 4.693, 16.576], [1.085, 0.28, 23.84], [8.771, 0.275, 23.882], [5.6, 2.174, 17.911], [9.098, 5.528, 22.071], [3.527, 3.78, 23.878], [1.223, -0.05, 15.718], [4.707, 6.563, 15.685], [5.218, 8.617, 15.126], [7.416, 1.042, 14.475], [8.674, 3.097, 14.972], [8.399, 2.097, 16.867], [5.068, 0.205, 15.892], [0.322, 3.378, 15.429], [5.229, 9.804, 13.149], [6.869, 8.31, 11.664], [0.989, 8.244, 15.263], [1.139, 7.954, 11.085], [9.078, 7.102, 18.056], [3.08, 8.678, 15.908], [3.091, 1.61, 15.548], [4.897, 1.677, 14.09], [5.331, 5.392, 18.008], [9.387, 7.528, 15.724], [0.175, 4.609, 12.068], [6.199, 5.204, 15.747], [3.501, 6.943, 17.606], [6.997, 7.347, 14.597], [1.261, 8.092, 13.033]]}, "run_times": ["melt and quench of 2 cells with the learned potential PET-MAD, 64 runs (166 atoms): 2,122 to 6,489 s each on 4 vCPUs (AMD EPYC, Intel Xeon).", "r²SCAN relaxation, 128 runs (166 atoms): 437 to 18,633 s each on 16 vCPUs (AMD EPYC, Intel Xeon).", "HSE06 single point, 4 runs (166 atoms): 492 to 839 s each on 16 vCPUs (AMD EPYC)."]}